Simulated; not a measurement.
{"series": "Exchange of hydroxide, oxide or water for H₂O₂, to give Zr(IV) with n × peroxide, at a net charge of 0", "what_changes": "the number of ligands, n", "about": "These values are gathered from the members' own records, and the series may have further members that aren't given here. A pair of members is compared in the methods that have both. The methods disagree on it if two put it in opposite orders, each by more than any stated margin, and it's otherwise too close to tell if one is within that margin. Signs are counted likewise. A percentage is null where the mean size is within the margin. Agreement between methods doesn't show that they're right.", "quantities": [{"quantity": "log₁₀ K of exchange, with 12 outer waters", "methods_and_checks": ["Single points in def2-TZVPD and SMD water, with any CCSD(T) in a local approximation (DLPNO) and near its basis limit, on B3LYP-D4's structures and vibrations of the lowest forms that a learned potential proposed, at 25 °C. Any CCSD(T) has ωB97M-V's outer waters. All methods share their arrangements, which scatter by about 6 kJ/mol a solute, so small differences between members may be chance. We found too few measured constants of this sort to check it. As a rough guide, this is the check of our binding constants. Against 553 binding constants that were measured, or follow from measured constants, ωB97M-V's values with 12 outer waters were 2.5 powers of ten off on average (50% of their mean size), with a mean error of +1.8."], "members": [{"member": "n = 1", "note": "[Zr(OH)₄(H₂O)₂] + H₂O₂ ⇌ [Zr(O₂)(OH)₂(H₂O)₂] + 2 H₂O.", "ωB97M-V": 0.5, "PBE0-D3(BJ)": 3.3, "r²SCAN-D4": 1.8, "CCSD(T)": 4.1}, {"member": "n = 2", "note": "[Zr(O₂)(OH)₂(H₂O)₂] + H₂O₂ ⇌ [Zr(O₂)₂(H₂O)₄].", "ωB97M-V": 12.0, "PBE0-D3(BJ)": 9.6, "r²SCAN-D4": 11.9, "CCSD(T)": 14.1}], "agreement": {"margin": 0.5, "all methods": {"on_each_member's_sign": {"agree": 1, "disagree": 0, "too_close_to_tell": 1}, "on_each_pair's_order": {"agree": 1, "disagree": 0}}, "PBE0-D3(BJ) against ωB97M-V": {"on_each_member's_sign": {"agree": 1, "disagree": 0, "too_close_to_tell": 1}, "on_each_pair's_order": {"agree": 1, "disagree": 0}, "mean_difference": 0.2, "mean_absolute_difference_as_percent_of_the_mean_size": 41.6, "mean_absolute_difference_in_changes_between_members_as_percent_of_their_mean_size": 45.2}, "r²SCAN-D4 against ωB97M-V": {"on_each_member's_sign": {"agree": 1, "disagree": 0, "too_close_to_tell": 1}, "on_each_pair's_order": {"agree": 1, "disagree": 0}, "mean_difference": 0.6, "mean_absolute_difference_as_percent_of_the_mean_size": 11.2, "mean_absolute_difference_in_changes_between_members_as_percent_of_their_mean_size": 12.2}, "CCSD(T) against ωB97M-V": {"on_each_member's_sign": {"agree": 1, "disagree": 0, "too_close_to_tell": 1}, "on_each_pair's_order": {"agree": 1, "disagree": 0}, "mean_difference": 2.85, "mean_absolute_difference_as_percent_of_the_mean_size": 45.6, "mean_absolute_difference_in_changes_between_members_as_percent_of_their_mean_size": 13.0}}}, {"quantity": "log₁₀ K of exchange, with no outer waters", "methods_and_checks": ["Single points in def2-TZVPD and SMD water, with any CCSD(T) in a local approximation (DLPNO) and near its basis limit, on B3LYP-D4's structures and vibrations of the lowest forms that a learned potential proposed, at 25 °C. Each species' form was chosen by ωB97M-V, allowing for outer waters, and so needn't be its lowest without them, or in another method. We found too few measured constants of this sort to check it. As a rough guide, this is the check of our binding constants. Against 553 binding constants that were measured, or follow from measured constants, ωB97M-V's values with no outer waters were 9.3 powers of ten off on average (185% of their mean size), with a mean error of +9.3."], "members": [{"member": "n = 1", "note": "[Zr(OH)₄(H₂O)₂] + H₂O₂ ⇌ [Zr(O₂)(OH)₂(H₂O)₂] + 2 H₂O.", "ωB97M-V": 1.7, "PBE0-D3(BJ)": 3.2, "r²SCAN-D4": 3.6, "LC-ωPBE-D3(BJ)": 1.9, "CCSD(T)": 5.3}, {"member": "n = 2", "note": "[Zr(O₂)(OH)₂(H₂O)₂] + H₂O₂ ⇌ [Zr(O₂)₂(H₂O)₄].", "ωB97M-V": 1.4, "PBE0-D3(BJ)": -0.3, "r²SCAN-D4": 2.4, "LC-ωPBE-D3(BJ)": -0.1, "CCSD(T)": 3.5}], "agreement": {"margin": 0.5, "all methods": {"on_each_member's_sign": {"agree": 1, "disagree": 0, "too_close_to_tell": 1}, "on_each_pair's_order": {"agree": 0, "disagree": 0, "too_close_to_tell": 1}}, "PBE0-D3(BJ) against ωB97M-V": {"on_each_member's_sign": {"agree": 1, "disagree": 0, "too_close_to_tell": 1}, "on_each_pair's_order": {"agree": 0, "disagree": 0, "too_close_to_tell": 1}, "mean_difference": -0.1, "mean_absolute_difference_as_percent_of_the_mean_size": 103.2, "mean_absolute_difference_in_changes_between_members_as_percent_of_their_mean_size": null}, "r²SCAN-D4 against ωB97M-V": {"on_each_member's_sign": {"agree": 2, "disagree": 0}, "on_each_pair's_order": {"agree": 0, "disagree": 0, "too_close_to_tell": 1}, "mean_difference": 1.45, "mean_absolute_difference_as_percent_of_the_mean_size": 93.5, "mean_absolute_difference_in_changes_between_members_as_percent_of_their_mean_size": null}, "LC-ωPBE-D3(BJ) against ωB97M-V": {"on_each_member's_sign": {"agree": 1, "disagree": 0, "too_close_to_tell": 1}, "on_each_pair's_order": {"agree": 0, "disagree": 0, "too_close_to_tell": 1}, "mean_difference": -0.65, "mean_absolute_difference_as_percent_of_the_mean_size": 54.8, "mean_absolute_difference_in_changes_between_members_as_percent_of_their_mean_size": null}, "CCSD(T) against ωB97M-V": {"on_each_member's_sign": {"agree": 2, "disagree": 0}, "on_each_pair's_order": {"agree": 0, "disagree": 0, "too_close_to_tell": 1}, "mean_difference": 2.85, "mean_absolute_difference_as_percent_of_the_mean_size": 183.9, "mean_absolute_difference_in_changes_between_members_as_percent_of_their_mean_size": null}}}, {"quantity": "the product's shortest bond from the centre to that ligand, in Å", "methods_and_checks": ["B3LYP-D4 in C-PCM water, with no outer waters. Each species' form was chosen by ωB97M-V, allowing for outer waters, and so needn't be its lowest without them, or in another method."], "members": [{"member": "n = 1", "note": "In [Zr(O₂)(OH)₂(H₂O)₂].", "B3LYP-D4": 2.031}, {"member": "n = 2", "note": "In [Zr(O₂)₂(H₂O)₄].", "B3LYP-D4": 2.053}]}]}